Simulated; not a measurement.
{"formula": "GdFe2", "space_group": "Fd-3m", "property": "relaxed structure and ground state", "method": {"name": "PBE", "program": "VASP 6.6.1", "in_general": "The crystal is relaxed with density functional theory in VASP, a plane-wave PAW code, using PBE, a GGA functional, with spin. DFT starts from a learned potential's guess (PET-MAD or PET-OMat) where that lies near the starting structure, and from the starting structure too where the guess goes far. A few collinear magnetic orders are tried wherever a moment survives, and the relaxation keeps the starting symmetry unless such an order lowers it. All this is at 0 K, for perfectly ordered crystals, without zero-point energy, spin–orbit coupling, a Hubbard U or long-range dispersion forces. VASP gives the energies, forces and stresses, and our own optimiser moves the atoms and the cell, with the stress corrected for the finite cutoff."}, "values": {"volume_Å3_per_atom": 16.29, "density_g_per_cm3": 9.14, "formation_energy_eV_per_atom": -0.067, "band_gap_eV": 0.0, "magnetic_order": "ferrimagnetic", "net_spin_moment_μB_per_formula_unit": 3.6, "largest_atomic_spin_moment_μB": 7.31}, "structure": {"origin_choice": 2, "cell": {"a": 7.312}, "sites": [["Gd", "8a", 0.125, 0.125, 0.125], ["Fe", "16d", 0.5, 0.5, 0.5]], "relaxed_in": "PBE", "starting_structure": "a calculated one from the Materials Project", "before_relaxation": {"space_group": "Fd-3m", "origin_choice": 2, "cell": {"a": 7.38}, "sites": [["Gd", "8a", 0.125, 0.125, 0.125], ["Fe", "16d", 0.5, 0.5, 0.5]]}}, "notes_on_the_results": {"notes": ["Relaxed GdFe₂: space group Fd-3m, 6 atoms in the primitive cell, 16.29 Å³ per atom, 9.14 g/cm³", "Neighbours: Gd has 12 Fe at 3.03 Å and 4 Gd at 3.17 Å. Fe has 6 Fe at 2.59 Å and 6 Gd at 3.03 Å [icosahedron].", "Formation energy: −0.067 eV per atom, from hcp Gd (space group P6_3/mmc, antiferromagnetic in PBE, unlike the real metal) and ferromagnetic bcc Fe (space group Im-3m).", "Magnetism: ferrimagnetic, with a net moment of 3.60 μB per formula unit (μ₀M = 0.859 T). Spins are parallel out to 2.59 Å, and opposed in all of the Fe–Gd pairs at 3.03 Å and in none of the Gd–Gd pairs at 3.17 Å. The moments within atomic spheres, whose radii are about 0.4 of each atom's shortest bond and so grow with it, are Gd 7.31, Fe −2.12 μB.", "This is the lowest state found from 17 collinear starts (one more did not converge). On the structure relaxed from parallel spins, rougher runs with fewer k-points give the states these energies in meV per Gd or Fe atom, by the share of pairs that are opposed: this order (none of Fe–Fe at 2.58 Å, none of Gd–Gd at 3.16 Å and all of Fe–Gd at 3.02 Å), −91; none of Fe–Fe at 2.58 Å, all of Gd–Gd at 3.16 Å and half of Fe–Gd at 3.02 Å, −42; 1/4 of Fe–Fe at 2.58 Å, 3/4 of Gd–Gd at 3.16 Å and 5/8 of Fe–Gd at 3.02 Å, −8.3; parallel, 0. With each relaxed and with the full k-points, this state lies 90 meV per Gd or Fe atom below parallel spins. The list leaves out further states, from +16.3 up.", "Band gap (PBE): none, so it is a metal. The density of states at the Fermi level, averaged over about 0.1 eV, is 1.41 per eV per atom. Its spin polarisation is 25%, in favour of the majority spin."]}, "run_times": {"this_calculation": ["VASP, PBE single point, 22 runs (spin-polarised): from 24 s (6 atoms, 4×4×4 k-mesh, light settings) to 37 min (6 atoms, 6×6×6 k-mesh, light settings) on 16 vCPUs, summing to 2.8 h.", "The learned potential PET-OMat, finite-difference Hessian to precondition DFT's relaxation, 4 runs: from 9 s (6 atoms) to 13 s (12 atoms) on 4 vCPUs (AMD EPYC), summing to 45 s.", "VASP, PBE relaxation, 4 runs (spin-polarised): from 3.5 min (6 atoms, 6×6×6 k-mesh, 2 steps) to 34 min (12 atoms, 96 k-points, 3 steps) on 16 vCPUs, summing to 51 min.", "VASP, PBE single point, with its SCF unconverged, 2 runs (12 atoms, 108 k-points, spin-polarised, light settings): 59 to 60 min each on 16 vCPUs (AMD EPYC).", "VASP, check of an input that wasn't run, unfinished: 2 s on 16 vCPUs (AMD EPYC).", "VASP, PBE single point with band energies (6 atoms, 8×8×8 k-mesh, bands at 51 k-points, spin-polarised): 3.0 min on 16 vCPUs (Intel Xeon).", "Together these used 91 vCPU-hours."]}}